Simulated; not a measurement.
{"formula": "Cu2IBr", "space_group": "I-42d", "property": "Bader charges", "method": {"name": "r²SCAN+rVV10, with Bader's analysis of the density", "program": "our DFT code", "known_error": "In our tests on over 100 crystals, our DFT code's and VASP's mean charges of an element differed by 0.01 e in the median, and by about 0.3 e at most, in perchlorates, where our DFT code's match a calculation with all the electrons."}, "notes": ["A Bader charge is not an oxidation state: in a salt it's usually smaller, and in an alloy it also counts how the atoms share the space.", "Our own script averages the atoms' charges, and gives any maximum of the density on a bond between two like atoms of a non-metal or metalloid to those atoms.", "The values leave out spin–orbit coupling.", "The remaining notes are on the crystal's structure and ground state.", "r²SCAN binds monovalent Cu in halides too weakly against divalent Cu and the metal, by 0.3 to 0.5 eV for each Cu atom in our tests against measurement. So it makes the real CuCl, CuBr and CuI unstable, and halides with less Cu too stable.", "r²SCAN+rVV10 puts Cu's and Ag's filled d levels too high, so such a compound's gap is typically 1 to 2 eV too narrow, and can close."], "values": {"mean_charges_e": {"Cu": 0.45, "I": -0.36, "Br": -0.54}, "mean_basin_volumes_Å3": {"Cu": 15.9, "I": 36.4, "Br": 29.5}}, "structure": {"cell": {"a": 5.783, "c": 11.678}, "sites": [["Cu", "8d", 0.2667, 0.25, 0.125], ["I", "4a", 0, 0, 0], ["Br", "4b", 0, 0, 0.5]], "relaxed_in": "r²SCAN+rVV10", "starting_structure": "a calculated one from the Alexandria database"}, "ground_state": {"method": "r²SCAN+rVV10", "program": "our DFT code", "energy_above_hull_meV_per_atom": 44, "magnetic_order": "none"}, "run_times": {"this_property": ["Our DFT code, r²SCAN+rVV10 single point with Bader charges (8 atoms, 200 k-points): 40 s on 4 vCPUs (Intel Xeon)."]}}